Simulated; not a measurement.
{"formula": "ZrPdCuIn", "space_group": "F-43m", "property": "plasma frequency and Fermi velocity", "method": {"name": "r²SCAN", "program": "The DFT code and BoltzTraP2 26.3.1", "known_error": "In our tests on 28 metals, its plasma frequencies missed the measured ones by 13% in the median and were mostly too high, most of all in the magnets Fe and FeSn, at 1.7 and 2.6 times the measured."}, "notes": ["BoltzTraP2 interpolated the bands from 104 irreducible k-points. The sums over the Fermi surface are at 300 K, without spin–orbit coupling. The plasma frequency is Drude's, unscreened. All electrons are taken to have one mean free path λ, which isn't calculated. Correlations that make electrons heavier are left out."], "structure": {"cell": {"a": 6.493}, "sites": [["Zr", "4a", 0, 0, 0], ["Pd", "4c", 0.25, 0.25, 0.25], ["Cu", "4d", 0.75, 0.75, 0.75], ["In", "4b", 0.5, 0.5, 0.5]], "relaxed_in": "r²SCAN", "starting_structure": "a calculated one from the Alexandria database"}, "values": {"plasma_frequency_eV": 3.93, "rms_fermi_velocity_1e5_m_per_s": 5.31, "resistivity_times_mean_free_path_1e-16_ohm_m2": 17.5}, "ground_state": {"method": "r²SCAN", "program": "dft", "energy_above_hull_meV_per_atom": 0, "magnetic_order": "none"}, "notes_on_the_results": {"notes": ["On their own k-mesh, these sums have 0.36 states per eV and atom at the Fermi level."]}, "run_times": {"this_property": ["r²SCAN single point with band energies, 3 runs (4 atoms, 9×9×9 k-mesh): from 9 s (bands at 47 k-points) to 22 s (bands at 320 k-points) on 4 vCPUs (AMD EPYC), summing to 43 s.", "BoltzTraP2, band interpolation and Boltzmann transport, 2 runs (4 atoms, 3 bands): 6 s (47 irreducible k-points) and 6 s (104 irreducible k-points) on 4 vCPUs (AMD EPYC).", "Together these used 3.7 vCPU-minutes."]}}